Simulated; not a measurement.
{"formula": "Zr3Sn2Se8", "space_group": "C2/m", "property": "point defect", "of": {"defect": "In on Sn's site"}, "method": {"name": "DD-RSH-CAM supercell at one k-point, with the atoms held where r²SCAN+rVV10 left them after a search in PBEsol, and corrected for its size", "program": "VASP 6.6.1, with our DFT code for the band gap and the permittivities, our DFT code for the step to the valence-band top, and pydefect 0.10.1 for the correction", "known_error": "Seventeen donors' levels were 0.19 eV from measured ones on average, but the six deeper than 0.1 eV were 0.4 off and the worst 1.7. Any check of this hybrid's levels against measurement, here or in the notes, used r²SCAN's step from the supercell's highest filled level to the valence-band top. None was repeated with the hybrid's own step, which is used here. That step is calculated in our DFT code, and is taken to be the same in VASP."}, "notes": ["Charges from +3 to −1 were calculated, in a supercell of 52 atoms whose images lie 10.2 Å apart. There, at one mean-value k-point, away from Γ, VASP relaxed 16 defect structures with PBEsol, and then, with r²SCAN+rVV10, the best at each charge that the defect held. A relaxation stops, often at its first step in the second functional, once it is predicted to gain under 4 meV more in the first or 8 meV in the second, and that gain is counted. One that runs out of steps may have up to 50 meV left. The size correction (after Kumagai and Oba) uses a static permittivity of 35 to 97 by axis.", "Only the nearest neighbours are listed, so longer bonds may be left out."], "caution": "The crystal's structure or ground state is in some doubt; see the notes after the results.", "structure": {"cell": {"a": 14.494, "b": 7.68, "c": 6.749, "beta": 107.25}, "sites": [["Zr", "2a", 0, 0, 0], ["Zr", "4h", 0, 0.2623, 0.5], ["Sn", "4i", 0.2513, 0, 0.8341], ["Se", "4i", 0.1093, 0, 0.3982], ["Se", "4i", 0.3835, 0, 0.5614], ["Se", "8j", 0.1119, 0.2426, 0.9013]], "relaxed_in": "r²SCAN+rVV10", "starting_structure": "a calculated one from the Alexandria database"}, "values": {"host_band_gap_eV": 0.85, "stable_charges": [1, -1], "further_charges_may_be_stable": true, "transition_levels": [{"charges": "+1/-1", "above_valence_band_eV": 0.48, "below_conduction_band_eV": 0.38}]}, "ground_state": {"method": "r²SCAN+rVV10", "program": "our DFT code", "energy_above_hull_meV_per_atom": 82, "magnetic_order": "none"}, "notes_on_the_results": {"notes": ["VASP then ran DD-RSH-CAM on four of the defect's structures and on the perfect cell, with the atoms held. Those are the states that were stable in r²SCAN or might become so, and the hybrid hasn't tested any other charge. The valence-band top is the perfect cell's highest level, moved by DD-RSH-CAM's own step from its k-point to the true top, and the gap of 0.9 eV is DD-RSH-CAM's by our DFT code. These values leave out spin–orbit coupling, which hardly changes the ground state's gap. The step from the perfect cell's highest filled level to the valence-band top is 0.51 eV, by two DD-RSH-CAM runs in our DFT code on r²SCAN+rVV10's structures: the perfect supercell at its one k-point, and the crystal's own cell on a k-mesh. Having only one k-point shifts that level, usually downwards through the exact exchange, and counting the step from it cancels that error. DD-RSH-CAM's share of exact exchange falls from 100% at short range to 8% at long range, which is the inverse of the crystal's electronic permittivity, and is half way between at 0.4 Å. Where a band edge is made of d levels whose shell isn't full, DD-RSH-CAM's gap can be far too wide: by 1 to 3 eV in the monoxides from MnO to NiO (Liu et al., 2020, J. Phys.: Condens. Matter 32, 015502). In our tests it is 0.7 eV too wide in TiO₂, whose shell is empty, and in LiCoO₂, whose cobalt has no moment, it is 6.5 eV where HSE06 gives 4.2.", "As the Fermi level rises through the gap, the defect's charge goes from +1 to −1. (+1/−1) lies 0.48 eV above the valence-band top and 0.38 eV below the conduction-band bottom. It takes more than one electron at once, but there the charge 0 lies 0.04 eV higher, so near that a negative U isn't shown.", "Counting from the valence-band top, the study from r²SCAN+rVV10's energies, in HSE06's gap of 0.9 eV, has (+1/−1) at 0.43 eV. That puts (+1/−1) 0.47 eV below HSE06's conduction-band bottom.", "At a charge of −1, it has 6 Se at 2.96 to 3.08 Å, where Sn had 6 Se at 2.88 to 3.05 Å. At a charge of +1, it has 5 Se at 2.72 to 2.79 Å, where Sn had 6 Se at 2.88 to 3.05 Å (of which 1 Se is now 3.47 Å away), and lies 0.4 Å off the site.", "The remaining notes are on the crystal's structure and ground state.", "At its size, the gap in r²SCAN+rVV10 is typically 20 to 40% too narrow, by our tests, and can be under half the real one."]}, "run_times": {"this_property": ["Our DFT code, r²SCAN DFPT permittivity and Born charges with their ground state (13 atoms, 72 k-points, 252-point k-mesh for the density and further k-points of its own for the field's response): 6.1 min on 16 vCPUs (Intel Xeon).", "Our DFT code, RPA@r²SCAN dielectric matrix at one q-point with its ground state (13 atoms, 2 k-points, 1,496 empty bands, 150 eV screening cutoff): 63 s on 16 vCPUs (Intel Xeon).", "Our DFT code, DD-RSH-CAM single point (13 atoms, 48 k-points): 3.4 min on 16 vCPUs (AMD EPYC).", "Our DFT code, DD-RSH-CAM's screened stand-in single point with band energies (13 atoms, 48 k-points, bands at 3 k-points): 6.7 min on 16 vCPUs (Intel Xeon).", "Our DFT code, r²SCAN single point, 2 runs (13 atoms): 13 s (30 k-points) and 20 s (120 k-points) on 4 vCPUs (Intel Xeon).", "Our DFT code, r²SCAN single point with band energies, 2 runs (13 atoms, 72 k-points): 12 s (bands at 37 k-points) and 16 s (bands at 117 k-points) on 16 vCPUs (AMD EPYC).", "Our DFT code, r²SCAN single point with band energies, 2 runs (13 atoms): 17 s (60 k-points, bands at 4 k-points) and 19 s (72 k-points, bands at 17 k-points) on 4 vCPUs.", "Our DFT code, HSE06 single point with band energies (13 atoms, 48 k-points, bands at 3 k-points): 7.1 min on 16 vCPUs (Intel Xeon).", "Our DFT code, r²SCAN DFPT Γ-point phonons, permittivity and Born charges with their ground state (13 atoms, 72 k-points, 252-point k-mesh for the density and further k-points of its own for the field's response): 5.4 min on 16 vCPUs (Intel Xeon).", "pydefect, finite-size charge corrections, 20 runs: 2 to 3 s each on 4 vCPUs, summing to 45 s.", "Our DFT code, DD-RSH-CAM single point of the perfect supercell for the step to the valence-band top (52 atoms, 1 k-point): 24 s on 16 vCPUs (Intel Xeon).", "Our DFT code, DD-RSH-CAM single point with band edges for the step to the valence-band top (13 atoms, 64 k-points): 30 s on 16 vCPUs (Intel Xeon).", "Its runs, timed or not, include those on the perfect crystal, and the semilocal search for the defect's structures."]}}